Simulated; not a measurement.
{"formula": "LaTcRhSi2", "space_group": "I-4m2", "property": "orbital make-up of the electronic states", "method": {"name": "r²SCAN, with Löwdin's projections of the states", "program": "our DFT code", "known_error": "In our tests on 61 crystals, our DFT code and VASP agreed within 0.05 eV on a centre and 1 point on a share nine times in ten, but another choice of orbitals often changes a share by 10 to 60% of itself, and typically moves a centre by 0.1 eV, or by 0.3 for an early metal's d and 0.7 for a metal's p."}, "notes": ["Our DFT code projects the states on free atoms' orbitals, made orthogonal by Löwdin's method, and our own script averages over energy, so counts and shares are approximate.", "A shell's centre is the mean energy of the middle 80% of its filled states, over all its element's atoms, and its marks are the means around their 10% and 90% points. Its count includes its share of the bonds, so a formally empty shell has one too.", "Energies are from the Fermi level, and states are counted down to −12 eV, or −17 for La 5d and Si 3p. A shell may have gaps between its marks, so its centre is a mean and needn't be a level. Weight in a distant band can pull a mark far out, and the centre too.", "Densities of states are of both spins, and are converged to about 5%, except beside narrow peaks and in dips. Those at the Fermi level are averaged over about 0.1 eV, so beside a steep edge they take in its tail.", "The rest of the states lies in shells that aren't named, such as most elements' outer s, or in no orbital, as between the atoms. Most metals' empty p shells aren't projected on, so their neighbours' counts and shares take in part of that weight.", "The d shell of La is wide enough to take in part of the neighbours' states, so its weight in the filled states and at the Fermi level can be too high.", "The f shell of La is empty in the free atom, so its count is mixed in from other states, and its weight in the filled states and at the Fermi level depends much on the projection."], "structure": {"cell": {"a": 4.249, "c": 10.003}, "sites": [["La", "2a", 0, 0, 0], ["Tc", "2c", 0, 0.5, 0.25], ["Rh", "2d", 0, 0.5, 0.75], ["Si", "4e", 0, 0, 0.3612]], "relaxed_in": "r²SCAN", "starting_structure": "a calculated one from the Open Quantum Materials Database"}, "values": {"filled_shells": {"La 5d": {"electrons_per_atom": 2.1, "centre_eV": -2.83, "lower_mark_eV": -7.6, "upper_mark_eV": -0.4}, "La 4f": {"electrons_per_atom": 0.2, "centre_eV": -2.05, "lower_mark_eV": -5.1, "upper_mark_eV": -0.3}, "Tc 4d": {"electrons_per_atom": 6.4, "centre_eV": -2.12, "lower_mark_eV": -4.9, "upper_mark_eV": -0.6}, "Rh 4d": {"electrons_per_atom": 8.4, "centre_eV": -3.09, "lower_mark_eV": -5.0, "upper_mark_eV": -1.3}, "Si 3p": {"electrons_per_atom": 2.7, "centre_eV": -3.36, "lower_mark_eV": -5.7, "upper_mark_eV": -1.2}}, "states_at_the_fermi_level_per_eV_per_atom": 0.46, "mean_states_per_eV_per_atom_in_ranges_from_the_fermi_level": {"−1.5 to 0 eV": 0.66, "−0.3 to 0 eV": 0.55, "0 to 0.3 eV": 0.51, "0 to 1.5 eV": 0.46}, "shares_at_the_fermi_level_percent": {"Tc 4d": 36, "La 5d": 25, "Si 3p": 17, "Rh 4d": 9, "La 4f": 3, "the rest": 11}, "states_at_the_fermi_level_per_eV_per_atom_of_its_element": {"La 5d": 0.58, "La 4f": 0.07, "Tc 4d": 0.82, "Rh 4d": 0.2, "Si 3p": 0.19}}, "ground_state": {"method": "r²SCAN", "program": "our DFT code", "energy_above_hull_meV_per_atom": 0, "magnetic_order": "none"}, "notes_on_the_results": {"notes": ["Within 1.5 eV of the Fermi level the density of states, per eV and atom and averaged over about 0.1 eV, is highest (1.00) at −0.95 eV. Within 1.5 eV of the Fermi level it is lowest (0.33) at +0.80 eV."]}, "run_times": {"this_property": ["Our DFT code, r²SCAN single point with density of states (5 atoms, 9×9×9 k-mesh, 17×17×17 k-mesh for the density of states): 84 s on 4 vCPUs (Intel Xeon)."]}}